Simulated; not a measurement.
{"formula": "MnFeO(BO3)", "space_group": "Pnma", "property": "surface energy and band edges", "of": {"face": "(0 1 0)", "termination": "MnFeO4B, with MnFeO4B at 1.58 Å beneath it as cut"}, "method": {"name": "r²SCAN+U (U = 1.7 eV on Mn and 2.5 eV on Fe) on a slab, with HSE06 for the band edges that are marked so", "program": "dft", "known_error": "Magnets with a gap are untested, and on ten faces of other crystals ionisation energies were on average 0.8 eV too low in r²SCAN and 0.4 eV off in HSE06, and up to 1.7 and 1.1 too low. No slab in those tests had a U."}, "notes": ["The slab was started in the crystal's magnetic order, and no other was tried at the face.", "The band edges are the crystal's own, and leave out the face's states in the gap.", "The moments are sizes, for each element's outermost atoms, however deep those lie. Each is within a sphere whose radius is about 0.4 of its atom's shortest bond, so a change in that bond at the face changes the value by that alone.", "The cut breaks 8.9 Fe–O (2.02 to 2.14 Å) and 8.9 Mn–O (2.08 to 2.26 Å) bonds per nm², for the two new faces together.", "With a U, the d or f electrons at a face may have several states, and no other was sought.", "The slab is bare and stoichiometric. A learned potential (PET-OMat) chose its cut and starting positions, from which r²SCAN+U relaxed it, with its middle held. A reconstruction may have been missed.", "The remaining notes are on the crystal's structure and ground state.", "In our tests on oxides, the gap in r²SCAN with a U missed measured ones by 0.5 eV on average, and was about as often too wide as too narrow.", "r²SCAN+U can choose the wrong magnetic order, or give one to a crystal that really has none."], "values": {"surface_energy_J_per_m2": 0.96, "ionisation_energy_eV": 4.43, "electron_affinity_eV": 3.65, "ionisation_energy_hse06_eV": 4.91, "electron_affinity_hse06_eV": 3.39, "gap_at_face_eV": 0.32, "empty_surface_states_below_conduction_bottom_eV": 0.45, "tensile_surface_stress_averaged_over_directions_N_per_m": 2.1, "outer_atoms_move_out_from_slab_middle_A": {"Mn": -0.14, "Fe": -0.2, "B": -0.15, "O": {"least": -0.28, "greatest": 0.04}}, "moment_within_spheres_of_topmost_atoms_μB": {"Mn": 3.99, "Fe": 3.36, "O": 0.08}, "their_moment_within_spheres_in_the_crystal_μB": {"Mn": 4.13, "Fe": 3.97, "O": 0.12}}, "structure": {"cell": {"a": 9.55, "b": 3.158, "c": 9.454}, "sites": [["Mn", "4c", 0.0977, 0.25, 0.1823], ["Fe", "4c", 0.116, 0.25, 0.564], ["B", "4c", 0.1733, 0.25, 0.8678], ["O", "4c", 0.0047, 0.25, 0.3842], ["O", "4c", 0.0325, 0.25, 0.8729], ["O", "4c", 0.2432, 0.25, 0.7387], ["O", "4c", 0.2495, 0.25, 0.994]], "relaxed_in": "r²SCAN+U (U = 1.7 eV on Mn and 2.5 eV on Fe)", "starting_structure": "a calculated one from the Materials Project", "slab": {"atoms": 168, "thickness_A": 18.9, "surface_cell": {"a": 9.45, "b": 9.55, "gamma": 90.0}}}, "ground_state": {"method": "r²SCAN+U", "program": "dft", "energy_above_hull_meV_per_atom": 10, "magnetic_order": "ferrimagnetic"}, "notes_on_the_results": {"notes": ["Another cut of this face gives 0.91 J/m²."]}, "run_times": {"this_property": ["The learned potential PET-OMat, first guess at the structure, which DFT may not use (28 atoms): 9 s on 4 vCPUs (Intel Xeon).", "The learned potential PET-OMat, screening and relaxations of candidate slabs, 6 runs: from 12 s (at most 96 atoms) to 28 min (at most 200 atoms, 9 faces) on 16 vCPUs (AMD EPYC), summing to 44 min.", "r²SCAN+U relaxation in a fixed cell, 10 runs (spin-polarised, cell with vacuum): from 3.7 min (112 atoms, 6 k-points, 5 steps) to 17 min (112 atoms, 9 k-points, 7 steps) on 16 vCPUs (Intel Xeon), summing to 95 min.", "r²SCAN+U single point, 18 runs (spin-polarised): from 23 s (28 atoms, 117 k-points) to 7.7 min (168 atoms, 9 k-points, cell with vacuum) on 16 vCPUs (Intel Xeon), summing to 63 min.", "r²SCAN+U single point with band energies, 6 runs (spin-polarised): from 13 s (28 atoms, 81 k-points, bands at 1 k-point) to 19 min (168 atoms, 9 k-points, bands at 12 k-points, cell with vacuum) on 16 vCPUs (Intel Xeon), summing to 67 min.", "r²SCAN+U single point with band energies (28 atoms, 32 k-points, bands at 1 k-point, spin-polarised): 32 s on 4 vCPUs (Intel Xeon).", "HSE06 single point with band energies (28 atoms, 32 k-points, bands at 1 k-point, spin-polarised): 71 s on 16 vCPUs (AMD EPYC).", "HSE06 single point, 5 runs (112 atoms, 4 k-points, spin-polarised, cell with vacuum): 9.7 to 24 min each on 16 vCPUs (Intel Xeon), summing to 91 min.", "Together these used 96 vCPU-hours.", "These runs were for 5 cuts of its faces together."]}}